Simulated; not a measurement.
{"formula": "Zn2GeSiP4", "space_group": "I-4", "property": "electronic permittivity and Born charges", "method": {"name": "HSE06 perturbation theory, with the ions held, on the structure from r²SCAN", "program": "dft", "known_error": "In our tests of HSE06 on 19 crystals without moments, the electronic permittivity was typically 2% from the measured one, and at worst 35% too low."}, "notes": ["The indices and the reflectance, at normal incidence, hold well below the gap and above the vibrations, and the polarisability is by Clausius and Mossotti's relation. A single permittivity is a mean over directions, and the single index and the reflectance follow from the mean electronic permittivity. The principal indices are listed lowest first, and the birefringence is their spread.", "Tensors have x along a and y in the plane of a and b, and a Born tensor is that of the atom at its site's listed position, with a row for each direction of the field. An element's sites are numbered in the structure's order.", "The structure's stability wasn't tested in HSE06.", "The remaining notes are on the crystal's structure and ground state.", "The gap in r²SCAN is typically 20 to 30% too narrow, by our tests."], "caution": "Some of these results are doubtful; see the notes after them.", "structure": {"cell": {"a": 5.412, "c": 10.595}, "sites": [["Zn", "2a", 0, 0, 0], ["Zn", "2c", 0, 0.5, 0.25], ["Ge", "2b", 0, 0, 0.5], ["Si", "2d", 0, 0.5, 0.75], ["P", "8g", 0.2395, 0.2562, 0.6277]], "relaxed_in": "r²SCAN", "starting_structure": "a calculated one from the Open Quantum Materials Database"}, "values": {"electronic_permittivity": 9.28, "refractive_index": 3.05, "principal_refractive_indices": [3.038, 3.038, 3.065], "birefringence": 0.027, "reflectance_below_the_gap": 0.256, "electronic_polarisability_Å3_per_formula_unit": 27.2, "electronic_permittivity_tensor": [[9.23, 0, 0], [0, 9.23, 0], [0, 0, 9.39]], "born_charges_e": [{"site": "Zn1", "mean": 1.66, "tensor": [[1.71, 0.08, 0], [-0.08, 1.71, 0], [0, 0, 1.57]]}, {"site": "Zn2", "mean": 1.65, "tensor": [[1.77, -0.09, 0], [0.09, 1.77, 0], [0, 0, 1.41]]}, {"site": "Ge", "mean": 2.18, "tensor": [[2.09, -0.1, 0], [0.1, 2.09, 0], [0, 0, 2.35]]}, {"site": "Si", "mean": 2.1, "tensor": [[2.03, 0.3, 0], [-0.3, 2.03, 0], [0, 0, 2.25]]}, {"site": "P", "mean": -1.9, "tensor": [[-1.83, 0.03, 0.12], [0.12, -1.97, -0.1], [0.17, 0.03, -1.89]]}]}, "ground_state": {"method": "r²SCAN", "program": "dft", "energy_above_hull_meV_per_atom": 0, "magnetic_order": "none"}, "notes_on_the_results": {"notes": ["The field's k-mesh was a little too coarse. So the response is corrected by two thirds of the change that r²SCAN shows from that mesh to a converged one, since HSE06's electronic permittivity changed by about that share in our tests. Uncorrected, its mean is 9.10.", "Where the gap without exact exchange is narrow or closed, as it is here, HSE06's electronic permittivity can be far off."]}, "run_times": {"this_property": ["HSE06 single point (8 atoms, 32 k-points): 19 s on 16 vCPUs (Intel Xeon).", "HSE06 DFPT permittivity and Born charges with their ground state, 2 runs (8 atoms): 3.4 min (32 k-points) and 16 min (128 k-points) on 16 vCPUs (AMD EPYC).", "r²SCAN DFPT permittivity and Born charges with their ground state, 2 runs (8 atoms): 47 s (5×5×5 k-mesh, 6×6×6 k-mesh for the field's response in a reduced basis) and 76 s (128 k-points) on 16 vCPUs.", "Together these used 5.7 vCPU-hours."]}}